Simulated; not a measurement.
{"material": "amorphous Si₃₁In₁₁Te₅₈", "family": "selector and phase-change alloys", "design": {"base": "Te", "second": "In", "second_percent": 11, "third": "Si", "third_percent": 31, "fourth": null, "fourth_percent": 0}, "nominal_atomic_percent": {"In": 11.0, "Si": 31.0, "Te": 58.0}, "method": "One cell of this glass, which learned potentials quenched from the melt and DFT then relaxed. One cell's values scatter about the glass's. The melts were cooled under a load, which was chosen to bring six trial glasses near their measured densities. So fast a quench leaves more disorder than a real glass has, and the composition may really crystallise or unmix. VASP then calculated the cells in r²SCAN+rVV10 at one k-point, without spin. A cell counts as relaxed if no force is over 0.15 eV/Å. A learned potential proposes how the ions follow a strain or a field, and directions in which it slides are pinned. That can leave one cell's modulus a fifth too high. The moduli are Voigt's averages, an upper bound. Neighbours are counted within 0.4 Å of the sum of their covalent radii but not across four-membered rings, and their means are over the atoms. The mean bond length averages each kind of bond's median. The formation energy is from the elements' crystals and molecules, whose runs had their own cutoff and k-meshes, with no correction. The electrons' responses are plain r²SCAN's. The spectrum is of independent electrons on a finer mesh, with the empty bands raised by HSE06's shift. Tauc's line is fitted where α is 100,000 to 400,000 per cm. The index is at 1550 nm, from that spectrum alone. The index leaves out the defects' absorption, below the Tauc gap or under 0.25 eV in r²SCAN. A nearly gapless cell's index can be a fifth from the others'.", "check_against_measurements": {"summary": "Against measurements on chalcogenide films and glasses, this method's mean error, and its root-mean-square error in a change, were: density 3% low and 4% (32 cases, and 1 with no value); Young's modulus 14% low and 20% (32 cases); index 7% high and 11% (18 cases); dielectric constant κ 4% high and 24% (8 cases, and 2 with no value); Tauc gap 22% low and 29% (27 cases). Over amorphous materials of all sorts, they were 1% high and 2% for 50 bond lengths, and 1% high and 13% for 53 coordination numbers. Between like materials the Tauc gap did no better than predicting no change. There were too few cases to judge dielectric constant κ. No formation energy or thermal conductivity was compared.", "properties": {"density": {"bar": "met", "least_change_taken_as_resolved": "10%"}, "Young's modulus": {"bar": "missed, with an error in a change of 20%, against a bar of 13% and 44% for predicting no change", "least_change_taken_as_resolved": "22%"}, "refractive index": {"bar": "missed, with an error in a change of 11%, against a bar of 3.5% and 22% for predicting no change", "least_change_taken_as_resolved": "13%"}, "mean bond length": {"bar": "missed, with an error in a change of 2.7% among films, against a bar of 2% and 22% for predicting no change", "least_change_taken_as_resolved": "4%"}, "mean coordination number": {"bar": "missed, with an error in a change of 13% (15% among films), against a bar of 10% and 69% for predicting no change", "least_change_taken_as_resolved": "17%"}}, "failed": {"Tauc gap, between like materials": "an error in a change of 29%, against a bar of 9% and 24% for predicting no change"}}, "atoms_in_the_cell": {"In": 10, "Si": 30, "Te": 56}, "density_g_per_cm3": 4.619, "youngs_modulus_gpa": 20.805, "mean_coordination": 2.917, "mean_bond_length_angstrom": 2.603, "formation_energy_ev_per_atom": -0.052, "static_dielectric_constant": 11.769, "refractive_index": 3.09, "tauc_gap_ev": 1.102, "bulk_modulus_gpa": 16.484, "shear_modulus_gpa": 8.066, "electronic_dielectric_constant": 8.733, "hse06_gap_between_levels_at_gamma_ev": 1.064, "failures": [], "structure_from_the_learned_potential": {"cubic_cell_side_angstrom": 14.768, "positions_angstrom": {"In": [[0.556, 0.443, 13.11], [5.102, 14.244, 14.306], [12.578, 2.803, 13.545], [3.316, 7.305, 8.559], [13.897, 3.207, 5.281], [5.798, 11.397, 9.536], [11.157, 5.175, 2.736], [9.905, 1.995, 4.882], [8.067, 5.376, 13.941], [0.069, 4.252, 10.588]], "Si": [[2.459, 1.067, 1.69], [0.971, 10.552, 3.335], [9.216, 12.369, 11.631], [1.3, 12.872, 13.942], [11.014, 5.725, 12.229], [6.696, 1.405, 6.759], [1.029, 8.201, 0.654], [10.495, 0.601, 7.042], [10.193, 8.919, 10.159], [14.497, 7.336, 2.487], [9.054, 13.547, 7.556], [0.689, 14.413, 5.078], [14.225, 11.494, 14.546], [8.584, 12.959, 13.854], [2.706, 12.267, 12.214], [4.746, 4.464, 10.02], [12.275, 12.645, 13.856], [9.783, 9.451, 7.936], [4.498, 6.203, 0.35], [6.796, 1.021, 2.893], [12.209, 7.014, 8.697], [10.212, 11.56, 7.029], [8.441, 1.765, 1.398], [7.666, 9.39, 5.109], [7.112, 13.926, 6.26], [4.793, 4.189, 7.715], [5.952, 7.788, 2.829], [7.799, 2.759, 8.406], [12.671, 14.395, 6.753], [2.156, 9.845, 10.275]], "Te": [[0.831, 11.994, 10.519], [11.732, 12.53, 11.377], [8.07, 13.88, 9.934], [4.906, 1.79, 1.33], [3.138, 5.538, 6.448], [6.589, 2.79, 10.66], [12.93, 0.136, 0.005], [10.279, 2.382, 8.864], [3.211, 10.022, 8.009], [9.668, 10.913, 4.622], [7.438, 13.537, 3.73], [5.395, 9.907, 4.117], [9.982, 6.296, 9.884], [13.749, 5.15, 8.141], [8.157, 7.209, 3.915], [11.382, 8.054, 6.554], [1.831, 12.147, 5.125], [4.313, 1.713, 7.407], [10.594, 1.016, 2.335], [4.283, 5.867, 2.85], [13.487, 5.584, 12.796], [13.668, 11.496, 2.249], [10.941, 4.51, 5.417], [1.012, 7.63, 10.19], [2.684, 3.336, 10.954], [5.288, 6.853, 10.497], [4.077, 14.309, 11.694], [7.338, 9.002, 7.588], [8.146, 0.752, 13.792], [9.942, 3.461, 12.543], [14.314, 9.175, 13.612], [0.247, 0.358, 7.51], [13.743, 1.61, 11.054], [9.956, 7.381, 13.735], [12.74, 8.887, 10.34], [5.117, 12.69, 6.904], [2.289, 6.553, 13.957], [3.818, 10.011, 12.209], [6.519, 11.866, 14.748], [13.073, 3.291, 1.856], [1.682, 2.544, 14.607], [12.664, 11.954, 7.415], [5.487, 4.461, 13.585], [6.131, 8.145, 0.316], [2.669, 13.334, 1.272], [12.055, 7.725, 2.122], [13.084, 14.608, 4.26], [0.479, 4.935, 2.731], [0.528, 8.438, 4.634], [10.331, 11.858, 0.501], [7.053, 2.842, 4.659], [2.693, 9.88, 1.55], [8.503, 4.349, 1.764], [2.145, 1.534, 4.149], [7.21, 4.972, 7.319], [8.353, 9.959, 11.553]]}}, "structure_relaxed_by_dft": {"cubic_cell_side_angstrom": 14.864, "positions_angstrom": {"In": [[0.26, 0.484, 13.411], [5.129, 14.344, 14.354], [12.486, 2.962, 13.625], [3.278, 7.412, 8.644], [14.164, 3.314, 5.588], [5.767, 11.528, 9.978], [11.694, 4.927, 2.471], [10.033, 1.877, 4.861], [8.144, 4.954, 14.012], [14.797, 4.279, 10.598]], "Si": [[2.628, 1.113, 1.702], [0.984, 10.745, 3.426], [9.353, 12.423, 11.634], [1.28, 13.032, 14.136], [10.947, 5.86, 12.247], [6.665, 1.462, 6.764], [1.016, 8.238, 0.859], [10.559, 0.571, 7.057], [10.341, 9.181, 10.119], [14.607, 7.424, 2.752], [9.084, 13.639, 7.528], [0.885, 14.636, 5.137], [14.365, 11.557, 14.712], [8.707, 12.963, 13.871], [2.649, 12.4, 12.387], [4.68, 4.499, 10.046], [12.394, 12.654, 13.956], [9.86, 9.624, 7.885], [4.54, 6.261, 0.389], [6.848, 0.956, 2.908], [12.304, 7.199, 8.745], [10.251, 11.696, 6.901], [8.693, 1.351, 1.495], [7.73, 9.461, 5.096], [7.006, 14.052, 6.404], [4.768, 4.297, 7.734], [6.051, 7.792, 2.86], [7.767, 2.772, 8.424], [12.793, 14.567, 6.653], [2.105, 9.908, 10.451]], "Te": [[0.798, 12.089, 10.682], [11.871, 12.578, 11.441], [8.124, 13.88, 9.915], [5.087, 1.81, 1.276], [3.096, 5.66, 6.497], [6.483, 2.744, 10.649], [12.697, 0.117, 0.02], [10.268, 2.38, 8.833], [3.2, 10.159, 8.206], [9.624, 11.072, 4.522], [6.526, 13.583, 3.912], [5.373, 9.831, 4.221], [10.019, 6.603, 9.924], [13.824, 5.311, 8.13], [8.304, 7.308, 3.887], [11.424, 8.122, 6.551], [2.087, 12.384, 5.057], [4.278, 1.82, 7.382], [10.388, 0.083, 2.736], [4.442, 5.847, 2.881], [13.412, 5.844, 12.618], [13.744, 11.591, 2.308], [11.21, 4.369, 5.167], [1.0, 7.673, 10.347], [2.585, 3.348, 10.913], [5.24, 6.874, 10.584], [4.124, 14.357, 11.734], [7.419, 9.188, 7.585], [8.46, 0.658, 13.903], [9.913, 3.552, 12.226], [14.406, 9.212, 13.862], [0.275, 0.287, 7.582], [13.737, 1.65, 11.18], [9.746, 7.234, 13.946], [12.88, 9.163, 10.311], [5.074, 12.891, 7.351], [2.261, 6.592, 14.227], [3.657, 10.087, 12.463], [6.584, 11.969, 14.739], [13.812, 3.612, 1.28], [1.946, 2.436, 14.563], [12.738, 12.081, 7.119], [5.445, 4.528, 13.647], [6.12, 8.234, 0.362], [2.805, 13.465, 1.281], [12.157, 7.693, 2.296], [13.44, 0.169, 4.193], [0.572, 5.122, 3.328], [0.468, 8.73, 4.832], [10.416, 11.704, 0.348], [7.209, 2.82, 4.647], [2.696, 9.941, 1.685], [8.954, 3.908, 1.659], [2.386, 1.637, 4.173], [7.222, 5.011, 7.358], [8.517, 10.016, 11.637]]}}, "run_times": ["melt and quench on a learned NEP in LAMMPS, and an anneal on PET-MAD-S 1.6, 6 runs (96 to 104 atoms): 879 to 958 s each on 4 vCPUs (AMD EPYC).", "r²SCAN+rVV10 relaxation in VASP, 6 runs (96 to 104 atoms): 585 to 1,510 s each on 16 vCPUs (AMD EPYC, Intel Xeon).", "r²SCAN response to a field in VASP, with no result: 87 s on 16 vCPUs (AMD EPYC).", "r²SCAN+rVV10 elastic constants in VASP, 6 runs (96 to 104 atoms): 825 to 1,290 s each on 16 vCPUs (AMD EPYC, Intel Xeon).", "HSE06 levels in VASP, 4 runs (96 to 104 atoms): 154 to 250 s each on 16 vCPUs (AMD EPYC).", "r²SCAN optical spectrum in VASP, 4 runs (96 to 104 atoms): 390 to 591 s each on 16 vCPUs (AMD EPYC, Intel Xeon).", "r²SCAN response to a field in VASP, 3 runs (96 to 104 atoms): 906 to 2,755 s each on 16 vCPUs (AMD EPYC, Intel Xeon).", "r²SCAN+rVV10 force constants in VASP, 3 runs (96 to 104 atoms): 577 to 833 s each on 16 vCPUs (AMD EPYC, Intel Xeon)."]}